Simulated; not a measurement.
{"formula": "GaBO3", "space_group": "R-3c", "property": "relaxed structure and ground state", "method": {"name": "optB86b-vdW", "program": "VASP 6.6.1", "in_general": "The crystal is relaxed with density functional theory in VASP, a plane-wave PAW code, using optB86b-vdW, a nonlocal van der Waals functional, with spin. DFT starts from a learned potential's guess (PET-MAD or PET-OMat) where that lies near the starting structure, and from the starting structure too where the guess goes far. A few collinear magnetic orders are tried wherever a moment survives, and the relaxation keeps the starting symmetry unless such an order lowers it. All this is at 0 K, for perfectly ordered crystals, without zero-point energy, spin–orbit coupling or a Hubbard U. VASP gives the energies, forces and stresses, and our own optimiser moves the atoms and the cell, with the stress corrected for the finite cutoff."}, "values": {"volume_Å3_per_atom": 8.74, "density_g_per_cm3": 4.88, "formation_energy_eV_per_atom": -2.266, "band_gap_eV": 4.06, "least_direct_gap_eV": 4.06, "magnetic_order": "none"}, "structure": {"cell": {"a": 4.61, "c": 14.254}, "sites": [["Ga", "6b", 0, 0, 0], ["B", "6a", 0, 0, 0.25], ["O", "18e", 0.3004, 0, 0.25]], "relaxed_in": "optB86b-vdW", "starting_structure": "a measured one from the Crystallography Open Database", "before_relaxation": {"space_group": "R-3c", "cell": {"a": 4.566, "c": 14.176}, "sites": [["Ga", "6b", 0, 0, 0], ["B", "6a", 0, 0, 0.25], ["O", "18e", 0.302, 0, 0.25]]}}, "measured": ["Measured at 100 K: a = 4.566 Å and c = 14.176 Å (Wang et al., Crystals, 2015; COD 1520321). The relaxed volume is 2.5% larger. In the measured cell, the relaxed fractional coordinates put every atom within 0.01 Å of its measured place."], "notes_on_the_results": {"notes": ["Relaxed GaBO₃: space group R-3c, 10 atoms in the primitive cell, 8.74 Å³ per atom, 4.88 g/cm³", "Neighbours: Ga has 6 O at 2.01 Å [GaO₆ octahedron]. B has 3 O at 1.38 Å. O has 1 B at 1.38 Å and 2 Ga at 2.01 Å. The shortest Ga–Ga distance is 3.57 Å.", "Formation energy: −2.266 eV per atom, from α-Ga (space group Cmce), α-rhombohedral B (space group R-3m) and O₂ molecules.", "Magnetism: no moments survive from a start with parallel spins.", "Band gap (optB86b-vdW): 4.06 eV, direct, at Γ."]}, "run_times": {"this_calculation": ["VASP, optB86b-vdW single point, 2 runs (10 atoms): 26 s (4×4×4 k-mesh, spin-polarised, light settings) and 30 s (245 k-points) on 16 vCPUs (AMD EPYC).", "The learned potential PET-OMat, finite-difference Hessian to precondition DFT's relaxation (10 atoms): 9 s on 4 vCPUs (Intel Xeon).", "VASP, optB86b-vdW relaxation (10 atoms, 4×4×4 k-mesh, 3 steps): 74 s on 16 vCPUs (Intel Xeon).", "VASP, optB86b-vdW single point with band energies (10 atoms, 100 k-points, bands at 104 k-points): 41 s on 16 vCPUs (AMD EPYC).", "Together these used 46 vCPU-minutes."]}}